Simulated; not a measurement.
{"property": "hyperfine couplings of a paramagnetic defect, as ESR and ENDOR would see them", "host": "hafnon, HfSiO₄", "formula": "HfSiO4", "defect": "Fe on a site of Hf", "symbol": "Fe_Hf", "charge": 1, "spin_S": "7/2", "method": "Every coupling is calculated by DFT, and not measured, in the plane-wave PAW program VASP 6.6.1 (a patched build), with the tensors as in Szász, Hornos, Marsman and Gali (Phys. Rev. B 88, 075202). Each is under its method's name: the screened hybrid HSE06; DD-PBE0, an unscreened hybrid with a share of 1/ε∞ = 0.269 of exact exchange (with ε∞ from r²SCAN in our DFT code); the meta-GGA r²SCAN; or the GGA PBEsol. With less exact exchange a trapped carrier tends to spread further. The cell has 180 sites, on r²SCAN's lattice from our DFT code, with the Γ point alone, a cutoff of 400 eV and the PAW files Fe_pv, Hf_sv, O and Si_GW. The starting structure and the spin came from an earlier search over sites, shapes and spins, in r²SCAN and HSE06 in our DFT code. HSE06 relaxed it at that spin, aiming at forces under 0.05 eV/Å. Each method was then made self-consistent at that one structure and spin, from HSE06's orbitals. The contact term includes VASP's perturbative term for the core's polarisation at Fe and O, which VASP finds with a GGA's potential in every method. It leaves out the frozen core's polarisation at Hf and Si. No quadrupole coupling is given for Hf, as the field gradient there depends too much on the PAW file or on spin–orbit coupling. No zero-field splitting is given, since this method can't give one for spins on heavier atoms or on separate anions. The calculation is scalar-relativistic, with no spin–orbit coupling, and so has no g shift and no orbital term. It has no vibrations either. Nuclear spins, moments and abundances are from EasySpin's table, after Stone (IAEA INDC(NDS)-0658 and 0650).", "lab_check": "For transition-metal guests' own nuclei, the method missed its check against 28 measured couplings: HSE06's median error in a coupling's size was 39%, with 8 within 30%. DD-PBE0's was 39%, r²SCAN's 51% and PBEsol's 48%. Even the 16 d³ and d⁵ ions of V to Fe, which have little orbital moment, were all too small in size in HSE06, by 30 to 57%. The 5 d⁷ and d⁸ ions of Co, Ni and Cu, whose orbital term is left out, were all too large, by 15 to 216%. For nuclei other than transition-metal guests' own, the method passed its check against 73 measured couplings of 45 centres: HSE06's median error in a coupling's size was 7%, with 65 within 30%. DD-PBE0's was 7%, r²SCAN's 10% and PBEsol's 19%. HSE06's median error in 16 measured quadrupole couplings' sizes was 8%, and 58 of 71 centres had the point group of their source's model. Signs weren't checked, and many of the measured values were read from abstracts or from others' tables. Another 8 measured centres have no finished calculation.", "known_error": "In tests in HSE06 on a few centres, the largest coupling of the atom with the most spin changed by up to 7% in a cell twice as large (5 centres, in SiC, AlN, Si₃N₄ and HfO₂), by up to 3% with a higher cutoff and finer grids (9 centres), and by under 1% when relaxed further (10). In the first two of those tests, weaker couplings changed by up to 11% and 6%. All of those were at the Γ point. For five more centres in smaller cells of InGaZnO₄, In₂O₃ and ZnO, three of them at a mean-value point, the higher cutoff and finer grids changed none by over 4%. In narrower gaps the spin reaches further, and the errors are larger: for Se⁺ in Si, in PBEsol, 512 sites on a mesh changed the nearest Si's coupling by about 20%, and a weaker one by over a factor of two. Each PAW file was tested on a few small radicals or free ions, against all-electron X2C in PySCF in the same functional, with the coupling's operator by our own code. Each isotope below has VASP's error in a for the worst test with s-like spin, and for the worst with pure p or d spin, whose a comes from polarisation alone, where there was such a test. Those errors are percentages of the all-electron HSE06 value, and a positive one lies on the side away from zero. With p or d spin, much of r²SCAN's and PBEsol's difference from HSE06 in a is this error in the core's treatment, so b and the atoms' spins compare the functionals more fairly. The field gradients weren't tested in that way. Quadrupole couplings of B, Zn, Ga, Ge and In may be somewhat off. Searching 47 defects again, with three times the random moves, found a state that was over 0.1 eV lower at 5 of their 154 stable charges (3%), all in oxides.", "definitions": "Couplings are for H = S·A·I, with the state's whole spin S, and include the sign of the isotope's magnetic moment. The isotropic part a is the contact term. The axial part b is half of the dipolar principal value of largest size, so an axial tensor has a + 2b along its axis and a − b across it. At g = 2, 28.0 MHz splits a line by 1 mT. Vzz is the electric field gradient's principal value of largest size, and η is |Vxx − Vyy|/|Vzz|. In the methods other than HSE06, b and Vzz are from the principal values whose axes lie nearest to HSE06's. An atom's spin is the net spin, in electrons, of all the space that is nearer to it than to any other atom, so a vacancy's is shared among its neighbours. The parts by angular momentum are those within its PAW sphere, which misses much of a diffuse orbital and can take in some of a neighbour's. Places are in Å from the defect's middle. They and the axes are in the Cartesian frame of the primitive cell below. A small v is a vacancy.", "notes": ["In PBEsol a level is partly filled, or a filled one lies above an empty one, so there the state isn't a gapped ground state at this spin.", "Spin lies in the d shell of Fe. Except in high-spin d⁵ and octahedral d³, the missing orbital term can change its couplings by up to a factor of three, or even their sign."], "structure_in_HSE06": {"in_words": "One Fe lies 0.30 Å from an 8-fold site of Hf, with 7 O at 1.98 to 2.43 Å.", "atoms_as_element_x_y_z_spin": ["Fe 0.00 0.00 0.00 4.34", "O 1.88 -0.06 -0.62 0.10", "O -0.14 2.00 0.16 0.10", "O 1.06 -0.05 1.73 0.13", "O -0.15 -2.08 0.10 0.09", "O -1.86 -0.07 -1.02 0.72", "O -1.41 -0.06 1.66 0.09", "O -0.26 1.08 -2.16 0.37", "Si -0.20 -0.05 2.76 0.00", "O -0.01 -1.43 -2.43 0.70"]}, "spin_on_all_atoms_by_element": {"HSE06": {"Fe": 4.34, "Hf": -0.01, "O": 2.66, "Si": 0.01}, "DD-PBE0": {"Fe": 4.36, "Hf": -0.01, "O": 2.65, "Si": 0.01}, "r²SCAN": {"Fe": 4.24, "Hf": -0.01, "O": 2.77, "Si": 0.01}, "PBEsol": {"Fe": 4.1, "Hf": 0.0, "O": 2.87, "Si": 0.03}}, "isotopes": {"⁵⁷Fe": {"I": "1/2", "γ/2π_MHz/T": 1.379, "natural_abundance_percent": 2.119, "tests_on_radicals": {"with pure d spin": {"all_electron_a_in_HSE06_MHz": -40.0, "VASP's_error_percent": {"HSE06": -3, "r²SCAN": 23, "PBEsol": 2}}}}, "¹⁷O": {"I": "5/2", "γ/2π_MHz/T": -5.774, "Q_barn": -0.0256, "natural_abundance_percent": 0.038, "tests_on_radicals": {"with s-like spin": {"all_electron_a_in_HSE06_MHz": -275, "VASP's_error_percent": {"HSE06": 3, "r²SCAN": 15, "PBEsol": 6}}, "with pure p spin": {"all_electron_a_in_HSE06_MHz": -58.8, "VASP's_error_percent": {"HSE06": 5, "r²SCAN": 69, "PBEsol": 19}}, "VASP's_error_in_b_in_HSE06_percent": 2}}, "²⁹Si": {"I": "1/2", "γ/2π_MHz/T": -8.465, "natural_abundance_percent": 4.6832, "tests_on_radicals": {"with s-like spin": {"all_electron_a_in_HSE06_MHz": -416, "VASP's_error_percent": {"HSE06": 1, "r²SCAN": -5, "PBEsol": 2}}, "with pure p spin": {"all_electron_a_in_HSE06_MHz": -145, "VASP's_error_percent": {"HSE06": 3, "r²SCAN": -15, "PBEsol": 8}}, "VASP's_error_in_b_in_HSE06_percent": -1}}, "¹⁷⁷Hf": {"I": "7/2", "γ/2π_MHz/T": 1.728, "Q_barn": 3.37, "natural_abundance_percent": 18.6, "tests_on_radicals": {"with pure d spin": "none", "with s-like spin": {"all_electron_a_in_HSE06_MHz": 511, "VASP's_error_percent": {"HSE06": 10, "r²SCAN": 10, "PBEsol": 12}}, "VASP's_error_in_b_in_HSE06_percent": -7}}}, "about_the_shells": "No symmetry was imposed on the runs. The approximate point group has those of the crystal's operations that keep the nearby atoms within 0.07 Å (0.2 Å in a flexible network, if its bonds match), and the main spins and their couplings within 15%, in HSE06 or on a mesh if one was run. Spins and tensors are averaged over it, since the supercell and its k-point often have less symmetry than the defect. Where they split like nuclei by more than that, the group found is too low. A shell is the nuclei of one element that lie about as far from the defect's middle and whose principal values match within about 5% of the largest, by symmetry or by chance. Its values are their mean, and its place, neighbours and axis are those of one of them. Only the defect's own atoms, those with the most spin and the most strongly coupled are given, and none that lies nearly as close to the defect's image in the next cell. The values are for one frozen structure, whose spin can be gathered on fewer atoms than ESR finds. A real centre that hops or tunnels between like distortions shows their average, and one on another of the host's sites may differ.", "approximate_point_group": "C1", "shells": [{"nucleus": "⁵⁷Fe", "count": 1, "role": "the defect's own and the one with the most spin in HSE06", "place_Å": "0.00 0.00 0.00", "neighbours": "6 O at 1.98 to 2.18 Å", "spin_on_each_atom": {"HSE06": 4.34, "DD-PBE0": 4.356, "r²SCAN": 4.236, "PBEsol": 4.104}, "spin_in_its_sphere_in_HSE06": {"s": 0.011, "p": 0.016, "d": 4.271}, "isotropic_a_MHz": {"HSE06": -16.3, "DD-PBE0": -16.5, "r²SCAN": -13.3, "PBEsol": -13.1}, "core's_part_of_a_in_HSE06_MHz": -21.8, "axial_b_MHz": {"HSE06": 0.09, "DD-PBE0": 0.09, "r²SCAN": 0.07, "PBEsol": 0.05}, "principal_values_in_HSE06_MHz": [-16.4, -16.3, -16.1], "axis_of_b_in_HSE06": "-0.22 0.97 0.12"}, {"nucleus": "¹⁷O", "count": 1, "place_Å": "-1.86 -0.07 -1.02", "from_the_nearest_atom_with_the_most_spin_Å": 2.12, "neighbours": "1 Si at 1.69 Å and 1 Fe at 2.12 Å", "spin_on_each_atom": {"HSE06": 0.719, "DD-PBE0": 0.726, "r²SCAN": 0.688, "PBEsol": 0.652}, "spin_in_its_sphere_in_HSE06": {"s": 0.02, "p": 0.596}, "isotropic_a_MHz": {"HSE06": -18.9, "DD-PBE0": -18.9, "r²SCAN": -24.7, "PBEsol": -16.9}, "core's_part_of_a_in_HSE06_MHz": 13.6, "axial_b_MHz": {"HSE06": -13.2, "DD-PBE0": -13.5, "r²SCAN": -11.4, "PBEsol": -8.36}, "principal_values_in_HSE06_MHz": [-45.3, -5.97, -5.55], "axis_of_b_in_HSE06": "-0.50 -0.55 0.67", "quadrupole_coupling_eQVzz/h_MHz": {"HSE06": -10.0, "DD-PBE0": -10.3, "r²SCAN": -8.25, "PBEsol": -5.68}, "η_in_HSE06": 0.77}, {"nucleus": "¹⁷O", "count": 1, "place_Å": "-0.01 -1.43 -2.43", "from_the_nearest_atom_with_the_most_spin_Å": 2.82, "neighbours": "1 Si at 1.66 Å and 1 Hf at 2.13 Å", "spin_on_each_atom": {"HSE06": 0.704, "DD-PBE0": 0.72, "r²SCAN": 0.609, "PBEsol": 0.496}, "spin_in_its_sphere_in_HSE06": {"s": 0.011, "p": 0.589}, "isotropic_a_MHz": {"HSE06": -7.07, "DD-PBE0": -7.18, "r²SCAN": -11.5, "PBEsol": -3.38}, "core's_part_of_a_in_HSE06_MHz": 13.4, "axial_b_MHz": {"HSE06": -16.1, "DD-PBE0": -16.5, "r²SCAN": -14.1, "PBEsol": -11.1}, "principal_values_in_HSE06_MHz": [-39.3, 9.33, 8.8], "axis_of_b_in_HSE06": "-0.51 0.45 0.74", "quadrupole_coupling_eQVzz/h_MHz": {"HSE06": -11.7, "DD-PBE0": -12.1, "r²SCAN": -9.52, "PBEsol": -6.78}, "η_in_HSE06": 0.69}, {"nucleus": "¹⁷O", "count": 1, "place_Å": "-0.26 1.08 -2.16", "from_the_nearest_atom_with_the_most_spin_Å": 2.43, "neighbours": "1 Si at 1.61 Å and 1 Hf at 2.20 Å", "spin_on_each_atom": {"HSE06": 0.373, "DD-PBE0": 0.367, "r²SCAN": 0.388, "PBEsol": 0.389}, "spin_in_its_sphere_in_HSE06": {"s": 0.013, "p": 0.321}, "isotropic_a_MHz": {"HSE06": -12.0, "DD-PBE0": -12.2, "r²SCAN": -14.1, "PBEsol": -9.1}, "core's_part_of_a_in_HSE06_MHz": 7.45, "axial_b_MHz": {"HSE06": -7.4, "DD-PBE0": -7.32, "r²SCAN": -7.34, "PBEsol": -6.73}, "principal_values_in_HSE06_MHz": [-26.8, -6.06, -3.22], "axis_of_b_in_HSE06": "0.69 0.48 -0.54", "quadrupole_coupling_eQVzz/h_MHz": {"HSE06": 4.91, "DD-PBE0": 4.89, "r²SCAN": 4.55, "PBEsol": 4.08}, "η_in_HSE06": 0.7}, {"nucleus": "¹⁷O", "count": 1, "place_Å": "1.88 -0.06 -0.62", "from_the_nearest_atom_with_the_most_spin_Å": 1.98, "neighbours": "1 Si at 1.63 Å, 1 Fe at 1.98 Å and 1 Hf at 2.26 Å", "spin_on_each_atom": {"HSE06": 0.105, "DD-PBE0": 0.102, "r²SCAN": 0.12, "PBEsol": 0.138}, "spin_in_its_sphere_in_HSE06": {"s": 0.01, "p": 0.082}, "isotropic_a_MHz": {"HSE06": -12.2, "DD-PBE0": -12.1, "r²SCAN": -13.6, "PBEsol": -12.7}, "core's_part_of_a_in_HSE06_MHz": 1.82, "axial_b_MHz": {"HSE06": -1.47, "DD-PBE0": -1.48, "r²SCAN": -1.48, "PBEsol": -1.32}, "principal_values_in_HSE06_MHz": [-15.1, -11.4, -10.0], "axis_of_b_in_HSE06": "0.97 -0.03 -0.24", "quadrupole_coupling_eQVzz/h_MHz": {"HSE06": -3.56, "DD-PBE0": -3.58, "r²SCAN": -3.34, "PBEsol": -3.22}, "η_in_HSE06": 0.87}, {"nucleus": "¹⁷O", "count": 1, "place_Å": "1.06 -0.05 1.73", "from_the_nearest_atom_with_the_most_spin_Å": 2.03, "neighbours": "1 Si at 1.63 Å, 1 Fe at 2.03 Å and 1 Hf at 2.13 Å", "spin_on_each_atom": {"HSE06": 0.125, "DD-PBE0": 0.123, "r²SCAN": 0.138, "PBEsol": 0.15}, "spin_in_its_sphere_in_HSE06": {"s": 0.007, "p": 0.105}, "isotropic_a_MHz": {"HSE06": -8.13, "DD-PBE0": -8.14, "r²SCAN": -9.23, "PBEsol": -7.81}, "core's_part_of_a_in_HSE06_MHz": 2.48, "axial_b_MHz": {"HSE06": -2.79, "DD-PBE0": -2.78, "r²SCAN": -2.9, "PBEsol": -2.74}, "principal_values_in_HSE06_MHz": [-13.7, -6.14, -4.53], "axis_of_b_in_HSE06": "0.51 -0.03 0.86", "quadrupole_coupling_eQVzz/h_MHz": {"HSE06": 3.1, "DD-PBE0": 3.09, "r²SCAN": 2.83, "PBEsol": 2.72}, "η_in_HSE06": 0.66}, {"nucleus": "²⁹Si", "count": 1, "place_Å": "-0.18 -0.04 -3.32", "from_the_nearest_atom_with_the_most_spin_Å": 3.32, "neighbours": "4 O at 1.60 to 1.66 Å", "spin_on_each_atom": {"HSE06": -0.012, "DD-PBE0": -0.012, "r²SCAN": -0.011, "PBEsol": -0.002}, "spin_in_its_sphere_in_HSE06": {"s": -0.005, "p": -0.011, "d": 0.001}, "isotropic_a_MHz": {"HSE06": 5.6, "DD-PBE0": 5.66, "r²SCAN": 5.65, "PBEsol": 4.3}, "axial_b_MHz": {"HSE06": -0.32, "DD-PBE0": -0.32, "r²SCAN": -0.32, "PBEsol": -0.31}, "principal_values_in_HSE06_MHz": [6.11, 5.72, 4.96], "axis_of_b_in_HSE06": "0.02 -0.07 1.00"}, {"nucleus": "¹⁷⁷Hf", "count": 1, "place_Å": "-0.17 -3.44 -1.71", "from_the_nearest_atom_with_the_most_spin_Å": 3.84, "neighbours": "8 O at 2.06 to 2.30 Å", "spin_on_each_atom": {"HSE06": -0.011, "DD-PBE0": -0.011, "r²SCAN": -0.01, "PBEsol": -0.006}, "spin_in_its_sphere_in_HSE06": {"p": -0.001, "d": -0.011}, "isotropic_a_MHz": {"HSE06": -2.5, "DD-PBE0": -2.54, "r²SCAN": -2.35, "PBEsol": -1.74}, "axial_b_MHz": {"HSE06": -0.12, "DD-PBE0": -0.12, "r²SCAN": -0.12, "PBEsol": -0.1}, "principal_values_in_HSE06_MHz": [-2.75, -2.49, -2.27]}], "agreement_between_methods": {"about": "Each is against HSE06. The overlap is 1 − Σ|s − s′|/Σ(|s| + |s′|) over all atoms, and is 1 where their spins are the same. The counts and the mean are over the shells above that have a principal value of 5 MHz or more in HSE06, and the mean is of the changes' sizes, in the principal value whose axis lies nearest to that of HSE06's largest. DD-PBE0 has nearly HSE06's share of exact exchange in this host, so their agreement is little test.", "DD-PBE0": {"overlap_of_the_atoms'_spins": 0.99, "shells_with_the_same_sign_of_a": "7 of 7", "same_strongest_shell": true, "mean_change_in_the_largest_principal_value_percent": 1}, "r²SCAN": {"overlap_of_the_atoms'_spins": 0.97, "shells_with_the_same_sign_of_a": "7 of 7", "same_strongest_shell": true, "mean_change_in_the_largest_principal_value_percent": 7}, "PBEsol": {"overlap_of_the_atoms'_spins": 0.93, "shells_with_the_same_sign_of_a": "7 of 7", "same_strongest_shell": true, "mean_change_in_the_largest_principal_value_percent": 18}}, "host_crystal": {"space_group": "I4_1/amd", "primitive_cell_Å": ["3.2906 3.2906 2.9854", "-3.2906 -3.2906 2.9854", "3.2906 -3.2906 -2.9854"], "supercell_matrix": [[3, 1, 1], [-1, 0, 2], [-2, -3, -2]], "nearest_image_Å": 13.7}, "run_times": ["a rough start in PBEsol or PBEsol+U, an HSE06 relaxation, and the couplings in HSE06 and then in the three other methods, in VASP (180 atoms): 17,228 s on 16 vCPUs (AMD EPYC)."]}